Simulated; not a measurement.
{"formula": "Ag12AlSn3", "space_group": "P4/mmm", "property": "orbital make-up of the electronic states", "method": {"name": "r²SCAN, with Löwdin's projections of the states", "program": "our DFT code", "known_error": "In our tests on 61 crystals, our DFT code and VASP agreed within 0.05 eV on a centre and 1 point on a share nine times in ten, but another choice of orbitals often changes a share by 10 to 60% of itself, and typically moves a centre by 0.1 eV, or by 0.3 for an early metal's d and 0.7 for a metal's p."}, "notes": ["Our DFT code projects the states on free atoms' orbitals, made orthogonal by Löwdin's method, and our own script averages over energy, so counts and shares are approximate.", "A shell's centre is the mean energy of the middle 80% of its filled states, over all its element's atoms, and its marks are the means around their 10% and 90% points. Its count includes its share of the bonds, so a formally empty shell has one too.", "Energies are from the Fermi level, and states are counted down to −12 eV, or −17 for Al 3p, Sn 5s and Sn 5p. A shell may have gaps between its marks, so its centre is a mean and needn't be a level. Weight in a distant band can pull a mark far out, and the centre too.", "Densities of states are of both spins, and are converged to about 5%, except beside narrow peaks and in dips. Those at the Fermi level are averaged over about 0.1 eV, so beside a steep edge they take in its tail.", "The rest of the states lies in shells that aren't named, such as most elements' outer s, or in no orbital, as between the atoms. Most metals' empty p shells aren't projected on, so their neighbours' counts and shares take in part of that weight.", "These states are calculated without spin–orbit coupling, which would split Sn 5p.", "The remaining notes are on the crystal's structure and ground state.", "r²SCAN puts grey tin, the reference for Sn, about 0.1 eV per atom too far below white tin, the metal (against the real difference in Mehl et al., arXiv:2010.07168). So a metal's formation energy can be about 0.1 eV too high for each Sn atom, as our fit to measured intermetallics also finds, with a wide scatter. That changes its energy above the hull only where elemental Sn is a competing phase."], "structure": {"cell": {"a": 4.189, "c": 16.687}, "sites": [["Ag", "1a", 0, 0, 0], ["Ag", "1b", 0, 0, 0.5], ["Ag", "2g", 0, 0, 0.2436], ["Ag", "4i", 0, 0.5, 0.1155], ["Ag", "4i", 0, 0.5, 0.3717], ["Al", "1c", 0.5, 0.5, 0], ["Sn", "1d", 0.5, 0.5, 0.5], ["Sn", "2h", 0.5, 0.5, 0.2443]], "relaxed_in": "r²SCAN", "starting_structure": "a calculated one from the Alexandria database"}, "values": {"filled_shells": {"Ag 4d": {"electrons_per_atom": 9.8, "centre_eV": -5.08, "lower_mark_eV": -6.2, "upper_mark_eV": -3.8}, "Al 3p": {"electrons_per_atom": 2.5, "centre_eV": -3.46, "lower_mark_eV": -6.6, "upper_mark_eV": -0.5}, "Sn 5s": {"electrons_per_atom": 1.7, "centre_eV": -7.44, "lower_mark_eV": -9.6, "upper_mark_eV": -1.8}, "Sn 5p": {"electrons_per_atom": 3.2, "centre_eV": -3.34, "lower_mark_eV": -6.4, "upper_mark_eV": -0.5}}, "states_at_the_fermi_level_per_eV_per_atom": 0.29, "mean_states_per_eV_per_atom_in_ranges_from_the_fermi_level": {"−1.5 to 0 eV": 0.33, "−0.3 to 0 eV": 0.31, "0 to 0.3 eV": 0.29, "0 to 1.5 eV": 0.27}, "shares_at_the_fermi_level_percent": {"Sn 5p": 38, "Ag 4d": 13, "Al 3p": 11, "Sn 5s": 6, "the rest": 31}, "states_at_the_fermi_level_per_eV_per_atom_of_its_element": {"Ag 4d": 0.052, "Al 3p": 0.53, "Sn 5s": 0.094, "Sn 5p": 0.6}}, "ground_state": {"method": "r²SCAN", "program": "our DFT code", "energy_above_hull_meV_per_atom": 51, "magnetic_order": "none"}, "notes_on_the_results": {"notes": ["Within 1.5 eV of the Fermi level the density of states, per eV and atom and averaged over about 0.1 eV, is highest (0.36) at −0.80 eV. Within 1.5 eV of the Fermi level it is lowest (0.24) at the upper end of that range."]}, "run_times": {"this_property": ["Our DFT code, r²SCAN single point with density of states (16 atoms, 243 k-points, 1,024-point k-mesh for the density of states): 55 s on 16 vCPUs (Intel Xeon)."]}}